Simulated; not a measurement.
{"formula": "Mg2GaCrN4", "space_group": "Pmn2_1", "property": "Bader charges", "method": {"name": "r²SCAN, with Bader's analysis of the density", "program": "our DFT code", "known_error": "In our tests on over 100 crystals, our DFT code's and VASP's mean charges of an element differed by 0.01 e in the median, and by about 0.3 e at most, in perchlorates, where our DFT code's match a calculation with all the electrons."}, "notes": ["A Bader charge is not an oxidation state: in a salt it's usually smaller, and in an alloy it also counts how the atoms share the space.", "Our own script averages the atoms' charges, and gives any maximum of the density on a bond between two like atoms of a non-metal or metalloid to those atoms.", "The remaining notes are on the crystal's structure and ground state.", "r²SCAN can choose the wrong magnetic order, or give one to a crystal that really has none."], "caution": "The crystal's structure or ground state is in some doubt; see the notes after the results.", "structure": {"cell": {"a": 6.383, "b": 5.697, "c": 5.163}, "sites": [["Mg", "4b", 0.2485, 0.1697, 0], ["Ga", "2a", 0, 0.3466, 0.4964], ["Cr", "2a", 0, 0.666, 0.9934], ["N", "2a", 0, 0.3752, 0.119], ["N", "2a", 0, 0.6558, 0.6511], ["N", "4b", 0.2382, 0.8148, 0.0931]], "relaxed_in": "r²SCAN", "starting_structure": "a calculated one from the Alexandria database"}, "values": {"mean_charges_e": {"Mg": 1.7, "Ga": 1.62, "Cr": 1.81, "N": -1.71}, "mean_basin_volumes_Å3": {"Mg": 5.2, "Ga": 9.7, "Cr": 8.0, "N": 16.4}}, "ground_state": {"method": "r²SCAN", "program": "our DFT code", "energy_above_hull_meV_per_atom": 70, "magnetic_order": "ferromagnetic"}, "notes_on_the_results": {"notes": ["The remaining notes are on the crystal's structure and ground state.", "Without a U, the gap in r²SCAN of a compound with moments on an open d shell can be several times too narrow."]}, "run_times": {"this_property": ["Our DFT code, r²SCAN single point with Bader charges (16 atoms, 256 k-points, spin-polarised): 34 s on 16 vCPUs (AMD EPYC)."]}}